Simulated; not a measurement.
{"formula": "Ca8AuIn2", "space_group": "C2/m", "property": "optical response and colour of a metal", "method": {"name": "r²SCAN", "program": "dft", "known_error": "In our tests on 21 metals, its reflectance near 633 nm missed the measured one by 4 percentage points in the median, but by 19 to 28 in copper, TiN and AuAl₂, and in an earlier test by 38 in VN."}, "notes": ["The spectrum is that of independent particles, without local fields or spin–orbit coupling. The free electrons' damping isn't calculated, but taken as 0.1 eV. The transitions between bands are smeared by 0.1 eV, and their lifetimes, which would smooth peaks and dips, are left out.", "A reflectance is a flat surface's at normal incidence, and the colour is that of its mirror reflection in daylight. They and ε are means over polarisations. The film is free-standing and has that mean ε, and the sunlight is AM1.5G. The sphere is far smaller than the wavelength, and a value for a range is a mean over photon energy.", "The lowest plasmon is taken as the first energy at which ε₁ rises through zero with an ε₂ under 2, or under 5 if that zero is sharp. The strongest peak of energy loss can lie far higher. Over 8 eV ε₁ often grazes zero, so the plasmon can be many eV wide, and another zero could have counted. Its energy hasn't been tested against measurement."], "structure": {"cell": {"a": 18.897, "b": 5.417, "c": 7.351, "beta": 109}, "sites": [["Ca", "4i", 0.0963, 0, 0.4318], ["Ca", "4i", 0.1562, 0, 0.9538], ["Ca", "4i", 0.2936, 0, 0.7053], ["Ca", "4i", 0.4768, 0, 0.2099], ["Au", "2a", 0, 0, 0], ["In", "4i", 0.32, 0, 0.2958]], "relaxed_in": "r²SCAN", "starting_structure": "a calculated one from the Alexandria database"}, "values": {"unscreened_plasma_energy_of_free_electrons_eV": 1.91, "least_unscreened_plasma_energy_over_polarisations_eV": 1.65, "polarisation_of_plasmon_and_onset": "in the direction in which the crystal conducts best", "lowest_plasmon_eV": 10.4, "interband_onset_eV": null, "reflectance_percent": {"450 nm": 54, "550 nm": 55, "633 nm": 59, "650 nm": 61}, "permittivity_at_633_nm": {"ε1": -6.8, "ε2": 11}, "interband_ε2": {"0.5 eV": 45, "0.75 eV": 39, "1 eV": 35, "1.25 eV": 27, "1.5 eV": 21, "2 eV": 11, "3 eV": 4.9, "5 eV": 3.4}, "plasmonic_quality_−ε1/ε2_at_633_nm": 0.59, "colour_CIELAB": {"L*": 80, "a*": 0, "b*": 1, "C*": 1}, "sunlight_absorbed_by_an_opaque_piece_percent": 41, "daylight_through_a_10_nm_film_percent": 38, "width_of_hyperbolic_range_eV": 0.0, "absorption_of_a_small_sphere_in_water_um2_per_um3": {"400 to 700 nm": 34, "700 to 1350 nm": 6.1}, "mean_interband_ε2_from_800_to_2500_nm": 33}, "ground_state": {"method": "r²SCAN", "program": "dft", "energy_above_hull_meV_per_atom": 30, "magnetic_order": "none"}, "notes_on_the_results": {"notes": ["The free electrons' plasma energy is 1.91 eV (2.0 at 27° from c, 2.0 along b and 1.7 at 46° from a). The plasmon is given for light polarised in the direction in which the crystal conducts best. That polarisation's ε₁ first rises through zero at 0.65 eV, but with an ε₂ of 38 that is too damped to count as a plasmon. The lowest zero that is sharp, or has little loss, is the plasmon at 10.40 eV.", "Up to 8 eV, the mean ε₂ of the transitions between bands has a local peak of 4.0 at 5.6 eV. For light polarised in the direction in which the crystal conducts best, the ε₂ of the transitions between bands is already over 1 at 0.3 eV, the lowest energy that is looked at, so no onset is given. A clear window, in which it stays under 1 just above the plasmon, is looked for only where the plasmon lies under 5 eV.", "At 633 nm, by axis, ε is −10 + 12i at 31° from a, −6.2 + 13i at 12° from c and −4.2 + 9.4i along b. Depending on the polarisation, the reflectance runs from 53 to 65%, a contrast of 13 points by the unrounded values.", "Between 0.5 and 5 eV, a small sphere of it in water absorbs with its most prominent peak at 3.43 eV, where its cross-section for each volume is 83 μm² per μm³ and ε is −2.5 + 3.4i for the polarisation that absorbs most. The sphere's plasmon needs ε₁ near −3.5 and a small ε₂.", "From 4.32 eV to 5.67 eV, ε₁ is negative for one polarisation and positive for another, and that is the widest of several such stretches. But to count as hyperbolic it has to be larger in size than ε₂ in both, and no such range is 0.05 eV wide. Within that stretch it comes nearest at 4.88 eV, where ε is −0.69 + 2.9i at 51° from c and 0.53 + 3.3i at 32° from a."]}, "run_times": {"this_property": ["r²SCAN single point with independent-particle optics (11 atoms, 200 k-points, 100-point k-mesh for the optics, 199 bands, k·p interpolation between the k-points): 71 s on 16 vCPUs (AMD EPYC)."]}}